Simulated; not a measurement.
{"property": "capture of carriers at a defect's level", "host": "Hf₀.₅Zr₀.₅O₂ in hafnia's polar orthorhombic form, with Hf and Zr in alternate (001) planes", "formula": "HfZrO4", "space_group": "Pc", "defect": "Sr on a site of Hf", "symbol": "Sr_Hf", "level": "(+2/+1)", "series": ["Capture at the levels of Sr_Hf in Hf₀.₅Zr₀.₅O₂ in hafnia's polar orthorhombic form, with Hf and Zr in alternate (001) planes", "Capture at the (+2/+1) level of Sr_Hf in Hf₀.₅Zr₀.₅O₂ in hafnia's polar orthorhombic form, with Hf and Zr in alternate (001) planes, alone and with a neighbouring defect", "Capture at the (+2/+1) level of defects on a site of Hf in Hf₀.₅Zr₀.₅O₂ in hafnia's polar orthorhombic form, with Hf and Zr in alternate (001) planes", "Capture at the (+2/+1) level of Sr on a cation's site, in several hosts"], "method": "Every value is calculated by DFT, and not measured, in our plane-wave PAW DFT code. Each is under its method's name: the screened hybrid HSE06; DD-r²SCAN, which is r²SCAN with a share of 1/ε∞ = 0.205 of unscreened exact exchange; the middle-range hybrid HISS; or plain r²SCAN, whose gap is too narrow. The cell has 144 sites, on r²SCAN's lattice, with one mean-value k-point and smooth cutoffs centred on 510 eV (HSE06 and HISS) and 540 eV (DD-r²SCAN and r²SCAN). Each charge's start came from a search of many sites, shapes and spins in r²SCAN and HSE06, on an earlier build. HSE06 relaxed those starts. To find two states that a downhill path joins, one charge's structure is then given the other charge and relaxed. Each method relaxed both states at those spins, and followed each along the line through the minima, with closed shells kept unpolarised. Lower electronic states were searched for at both minima's structures, and not at the other points. The points take a looser SCF tolerance than the default, which moved a test's energy by under 0.2 meV. Where the carrier leaves its orbital on the defect, the difference of the two curves is extended as a straight line. Levels have Kumagai and Oba's correction (Phys. Rev. B 89, 195205), and count from that method's own band edges. The ions beyond the cell are added, as a second vibration that a point charge displaces, to the relaxation energies, Huang–Rhys factors, light, barriers and cross-sections. Cross-sections follow Alkauskas, Yan and Van de Walle (Phys. Rev. B 90, 075202), on each method's anharmonic curves. All take HSE06's electron–phonon coupling with the bands within 26 meV of the edge, uncorrected for the cell's charge, and a point charge's Sommerfeld factor at HSE06's harmonic mean mass. That analysis is by our own code. There is no spin–orbit coupling, dispersion term, vibrational entropy or narrowing of the gap by vibrations.", "lab_check": {"result": "This kind missed most of the marks that were set before it was compared with measurements. Only its levels passed. The figures are HSE06's, mostly for Si, Ge and GaN, and no gate oxide or silicon nitride was checked.", "levels": "Passed in HSE06 and DD-r²SCAN, and missed in the other two. 55 of 57 were found, and missed by 0.13 eV on average (10% of the gap), and by up to 0.67. DD-r²SCAN's missed by 0.13, HISS's by 0.18 and r²SCAN's by 0.28. Differences within a host missed by 0.14 eV, which is 90% of their mean size, though those over 0.2 eV had the right sign in 93% of pairs. The only three in oxides (Ga₂O₃ and ZnO) were all about 0.4 eV too shallow (34 to 71% of their depth). HSE06's gaps of GaN and AlN are 8% too narrow, and the other hybrids' 5 to 16% too wide. Oxides' gaps may be further off.", "relaxation_energies": "Missed. 20 were too large by 0.17 eV on average (53% of the measured mean), as an offset and not a factor, and the other hybrids' were larger still. In GaN about 0.07 eV of that comes from how the measured ones are defined. Changes within a host were good to 28%, and those over 0.1 eV had the right sign in 96% of pairs. Ten phonon energies were 37% too low, largely as they leave out the ions beyond the cell.", "light": "Missed. All 16 energies were too low, by 0.45 eV on average (17%; DD-r²SCAN's missed by 12% and HISS's by 11%) and by up to 1.3 in ZnO, though changes over 0.2 eV within a host all had the right sign. Ten widths in GaN were within 11% on average, but their order was unreliable.", "cross_sections": "Missed badly. 30 of 44 got a value. The 16 that release under three times their relaxation energy were off by a median factor of 10, and by up to 10⁵. The other 14 were off by a median factor of about 6,000, and by up to 10¹⁰ or more, nearly all too low, as were all 7 at attractive centres.", "barriers": "Missed. The cross-sections' own had a value for only 11, which missed by 0.02 eV on average, or as much as their size. Of the 16 classical barriers on the curves, 8 were under 0.1 eV, and the rest were 0.12 to 2.3 eV. So a high barrier or a small cross-section here doesn't show that the real capture is slow."}, "known_error": "A random sample, of 69 levels of 25 defects, was repeated in HSE06 in a cell about twice as large, at one k-point. In gaps over 2 eV the levels moved by 0.3% of the gap on average, the relaxation energies by 1.5% of their mean and the barriers by 5% of theirs. In narrower gaps those were 1.3%, 7% and 27%, the last mostly in a few cases. Cross-sections typically moved under twofold, but at worst by over 10⁵ (in Ge). By the later, fuller set of those repeats, about one in nine distances between the minima, and one in seven Huang–Rhys factors, moved by 10% or more. Searching 26 crossings in all coordinates changed their barriers by about 20% of their mean, and lowered 5 by over 0.1 eV. In a small cell, VASP's HSE06 repeated 172 sums of the two relaxation energies to 0.3% of their mean in the wider gaps, and to 0.5% in the narrower. In one more it ended in another electronic state, and was 55% higher. A barrier that rests on an extended curve is rough. Searching 61 defects again, with three times the random moves, found a lower state at 7 of their 183 stable charges (4%).", "definitions": "Q is the mass-weighted distance along the straight line from the higher charge's minimum (x = 0) to the lower's (x = 1). A charge's relaxation energy is its energy at the other's structure above its own minimum. Its phonon energy is from the cell's curvature along Q about that minimum, and its Huang–Rhys factor counts the phonons in its relaxation. A barrier on the curves is the least classical energy at which the two states meet, with the carrier at its band's edge. Tunnelling or a crossing off the line can make a real activation energy far lower, and a repulsive centre's field adds to it. Marcus's is (released − λ)²/4λ, for the mean relaxation energy λ, where the two are within twofold. A capture is inverted if it releases more than the final charge's relaxation energy. Light's energies are vertical ones, between the level and that band's edge. They're given where they lie in the gap and both charges keep the carrier on the defect, and don't show that it glows. A width is at half height, for a Gaussian. It takes one vibration along the line for all those in the cell, and so is narrower than they would give wherever soft and stiff ones both take part. A cross-section is for direct capture by many phonons alone, into one final structure, and is the coefficient over √(3kT/m), with the density-of-states mass. It leaves out capture through excited or hydrogen-like states, other vibrations, Auger capture and light, so a real one can be far larger. The carrier is taken to be in its band, though many oxides trap holes by themselves. A host's atom between the sites, with an empty site beside it, has sometimes just swung aside by about 1 Å, with its bonds whole. A small v is a vacancy.", "notes_with_values_in_HSE06_unless_they_name_another_method": ["In this host HSE06 traps a hole with no defect, about 0.35 eV from its band's edge. So a defect binds one only by as much as its level is deeper than that.", "Some of these results are doubtful; see the notes after them."], "band_gap_eV": {"HSE06": 5.62, "DD-r²SCAN": 6.33, "HISS": 6.49, "r²SCAN": 4.47}, "level_above_valence_band_eV": {"HSE06": 0.61, "DD-r²SCAN": 0.96, "HISS": 1.02, "r²SCAN": 0.01}, "distance_between_the_minima_u½Å": {"HSE06": 3.46, "DD-r²SCAN": 3.48, "HISS": 3.57, "r²SCAN": 3.14}, "longest_move_of_an_atom_Å": {"HSE06": 0.33, "DD-r²SCAN": 0.31, "HISS": 0.26, "r²SCAN": 0.28}, "part_of_each_relaxation_energy_from_ions_beyond_the_cell_eV": 0.29, "states": [{"charge": 2, "net_spin_μB": 2, "structure_in_HSE06": "One Sr lies on a 7-fold site of Hf, with 8 O at 2.36 to 2.86 Å. Of the host's other atoms, these have drawn together: O–O from 2.54 to 1.45 Å and Hf–O from 3.28 to 2.27 Å.", "relaxation_is_a_rough_one_from_an_extended_curve_in": "HSE06, DD-r²SCAN and r²SCAN", "relaxation_energy_eV": {"HSE06": 1.29, "DD-r²SCAN": 1.23, "HISS": 1.34, "r²SCAN": 0.86}, "phonon_energy_meV": {"HSE06": 28, "DD-r²SCAN": 28, "HISS": 27, "r²SCAN": 24}, "Huang_Rhys_factor": {"HSE06": 40.0, "DD-r²SCAN": 38.0, "HISS": 42.0, "r²SCAN": 27.0}}, {"charge": 1, "net_spin_μB": 1, "structure_in_HSE06": "One Sr lies on a 7-fold site of Hf, with 8 O at 2.34 to 2.80 Å. Of the host's other atoms, these have drawn together: O–O from 2.54 to 1.45 Å and Hf–O from 3.28 to 2.28 Å.", "relaxation_energy_eV": {"HSE06": 1.52, "DD-r²SCAN": 1.55, "HISS": 1.52, "r²SCAN": 1.05}, "phonon_energy_meV": {"HSE06": 28, "DD-r²SCAN": 29, "HISS": 29, "r²SCAN": 28}, "Huang_Rhys_factor": {"HSE06": 47.0, "DD-r²SCAN": 48.0, "HISS": 46.0, "r²SCAN": 31.0}}], "electron_capture": {"reaction": "Sr_Hf(+2) + e⁻ → Sr_Hf(+1)", "centre": "attractive", "energy_released_eV": {"HSE06": 5.01, "DD-r²SCAN": 5.37, "HISS": 5.48, "r²SCAN": 4.45}, "barrier_rests_on_an_extended_curve_in": "HSE06, DD-r²SCAN, HISS and r²SCAN", "barrier_on_the_curves_eV": {"r²SCAN": "over 2.5"}, "Marcus's_barrier_eV": {"HSE06": 2.31, "DD-r²SCAN": "over 2.5", "HISS": "over 2.5", "r²SCAN": "over 2.5"}, "emitted_light_eV": {"HSE06": 3.49, "DD-r²SCAN": 3.82, "HISS": 3.96, "r²SCAN": 3.41}, "its_width_at_0_K_eV": {"DD-r²SCAN": 0.6, "HISS": 0.58, "r²SCAN": 0.42}, "no_cross_section": "No usable electron–phonon coupling was obtained."}, "hole_capture": {"reaction": "Sr_Hf(+1) + h⁺ → Sr_Hf(+2)", "centre": "repulsive", "energy_released_eV": {"HSE06": 0.61, "DD-r²SCAN": 0.96, "HISS": 1.02, "r²SCAN": 0.01}, "barrier_rests_on_an_extended_curve_in": "HSE06, DD-r²SCAN and r²SCAN", "barrier_on_the_curves_eV": {"HSE06": 0.09, "DD-r²SCAN": 0.02, "HISS": 0.02}, "Marcus's_barrier_eV": {"HSE06": 0.11, "DD-r²SCAN": 0.03, "HISS": 0.03, "r²SCAN": 0.23}, "absorbed_light_that_frees_the_carrier_eV": {"HSE06": 2.13, "DD-r²SCAN": 2.51, "HISS": 2.54, "r²SCAN": 1.06}, "no_cross_section": "No usable electron–phonon coupling was obtained."}, "agreement_between_methods": {"the_level_lies": {"in the gap's lower half": "HSE06, DD-r²SCAN, HISS and r²SCAN"}, "the_lower_barrier_on_the_curves_is": {"the hole's": "HSE06, DD-r²SCAN, HISS and r²SCAN"}, "the_electron's_capture_is": {"inverted": "HSE06, DD-r²SCAN, HISS and r²SCAN"}, "the_hole's_capture_is": {"not inverted": "HSE06, DD-r²SCAN, HISS and r²SCAN"}, "range_of_λ_among_the_hybrids_as_percent_of_its_mean": 3}, "atoms_in_HSE06": {"orbital_that_takes_the_carrier": "By Löwdin's projections at x = 0.5 and one k-point, which can make like atoms differ, it has 46% on O10 (mostly p) and 33% on O5 (mostly p), and 10% on the half of the atoms that is furthest from the defect.", "bonds_and_near_distances_that_change_most_Å_from_+2_to_+1": ["O5–O10 2.26 → 2.68", "O8–Sr1 3.249 → 3.420", "O5–Sr1 2.495 → 2.356", "O5–O9 2.88 → 3.02", "Zr2–O10 2.286 → 2.157", "O12–Hf1 2.148 → 2.250", "Zr1–O11 2.188 → 2.280", "O10–Hf2 2.131 → 2.042"], "columns": "atom | place at x = 0, in Å from the defect's middle | move to x = 1, in Å | moments at x = 0 and 1, in μB | Bader charges likewise", "nearest_atoms": ["Sr1 | 0.00 0.00 0.00 | -0.06 0.00 0.03 | 0.03 0.01 | 1.63 1.62", "O1 | -1.38 -1.30 1.40 | -0.02 -0.02 0.03 | 0.00 0.00 | -1.36 -1.37", "O2 | -1.59 -1.31 -1.30 | -0.02 -0.02 0.00 | 0.00 0.00 | -1.37 -1.38", "O3 | 0.91 1.03 2.02 | -0.02 -0.02 0.03 | 0.62 0.64 | -0.96 -0.95", "O4 | 1.30 -1.65 -1.28 | -0.03 -0.02 0.01 | 0.00 0.00 | -1.38 -1.38", "O5 | 2.20 0.90 -0.77 | -0.31 0.07 -0.10 | 0.41 0.00 | -1.11 -1.36", "O6 | 1.37 -1.58 1.41 | 0.00 0.00 0.01 | 0.00 0.00 | -1.36 -1.37", "O7 | -1.15 2.33 -0.76 | 0.01 0.01 0.00 | 0.00 0.00 | -0.74 -0.75", "O8 | 0.65 0.76 -3.09 | -0.01 0.03 -0.13 | 0.01 0.00 | -1.36 -1.36", "Zr1 | 2.48 -0.26 -2.52 | -0.06 0.05 0.06 | 0.00 0.00 | 2.75 2.75", "Hf1 | 2.72 2.64 0.09 | 0.01 -0.13 -0.07 | -0.01 0.00 | 2.76 2.76", "O9 | 3.13 1.49 1.89 | 0.00 -0.04 -0.05 | 0.28 0.26 | -1.20 -1.22", "O10 | 4.39 1.44 -0.63 | 0.12 0.07 0.00 | 0.51 0.01 | -1.06 -1.37", "Hf2 | 5.40 -0.30 0.07 | -0.03 0.09 -0.02 | 0.01 0.00 | 2.79 2.78", "O11 | 4.02 -1.23 -3.75 | 0.00 0.01 0.01 | 0.00 0.00 | -1.38 -1.38", "O12 | 3.99 3.84 1.33 | -0.01 0.00 0.00 | 0.00 0.00 | -1.39 -1.39", "Zr2 | 5.05 2.51 -2.54 | 0.00 -0.03 0.06 | 0.00 0.00 | 2.75 2.75", "O13 | 7.05 0.80 -0.68 | 0.07 -0.01 0.00 | 0.03 0.00 | -1.37 -1.38"]}, "curves_in_HSE06": {"columns": "x | Q in u½Å | the cell's energy in eV above its own minimum, of Sr_Hf(+2) | of Sr_Hf(+1). Brackets mark a point that the curve leaves out, as one charge's electrons are changing their state there or before it, and a dash one that wasn't obtained.", "points": ["-1.33 | -4.61 | 2.632 | (4.086)", "-1.02 | -3.53 | 1.430 | (2.838)", "-0.70 | -2.42 | 0.627 | (1.985)", "-0.37 | -1.29 | 0.165 | (1.469)", "0.00 | 0.00 | 0.000 | (1.236)", "0.25 | 0.86 | 0.064 | 0.694", "0.50 | 1.73 | 0.241 | 0.301", "0.75 | 2.59 | (0.503) | 0.074", "1.00 | 3.46 | (0.777) | 0.000", "1.34 | 4.64 | (0.899) | 0.133", "1.73 | 5.99 | – | 0.593", "2.13 | 7.37 | – | 1.398", "2.55 | 8.82 | – | 2.602"]}, "host_crystal": {"primitive_cell_Å": ["0.0000 5.0511 0.0000", "-0.0077 0.0000 5.0781", "5.2654 0.0000 -0.0080"], "supercell_matrix": [[-2, 1, -1], [1, -2, -1], [-1, -2, 1]], "nearest_image_Å": 12.5, "means_over_directions_in_r²SCAN": {"optical_permittivity": 4.88, "static_permittivity": 23.6, "mean_longitudinal_optical_phonon_meV": 83}, "masses_of_one_band_and_valley_in_HSE06": {"electron": {"density_of_states": 1.8, "harmonic_mean": 1.8}, "hole": {"density_of_states": 2.5, "harmonic_mean": 1.7}}}, "notes_on_the_results": {"notes_with_values_in_HSE06_unless_they_name_another_method": ["The search for starts, in HSE06 or r²SCAN, met a state well under its own lowest Sr_Hf(+2), at this charge or another, in which the host had rearranged further or another defect had formed. That state wasn't taken as a start.", "The search for starts, in HSE06 or r²SCAN, met a state well under its own lowest Sr_Hf(+1), at this charge or another, in which the host had rearranged further or another defect had formed. That state wasn't taken as a start.", "In HSE06 the carrier changes its orbital on the defect between the minima. The curves keep to one orbital, so barriers beyond that change are less sure.", "With no defect, this host traps two holes in HSE06 as an O–O bond, and this level is little deeper than that, if at all. "]}, "run_times": ["HSE06 relaxation and search for lower electronic states in our DFT code, 3 runs (144 atoms): 34 to 45 s each on one H100.", "HSE06 in our DFT code: both charges' relaxations, the points of both curves, and the searches for lower electronic states (144 atoms): 308 s on one H100.", "HSE06 relaxation of the perfect supercell, and band edges in the primitive cell, in our DFT code (144 atoms): 24 s on one H200.", "HSE06 electron–phonon couplings with the band edges in our DFT code (144 atoms): 104 s on one H100.", "DD-r²SCAN in our DFT code: both charges' relaxations, the points of both curves, and the searches for lower electronic states (144 atoms): 342 s on one H100.", "DD-r²SCAN relaxation of the perfect supercell, and band edges in the primitive cell, in our DFT code (144 atoms): 24 s on one H200.", "HISS in our DFT code: both charges' relaxations, the points of both curves, and the searches for lower electronic states (144 atoms): 373 s on one H100.", "HISS relaxation of the perfect supercell, and band edges in the primitive cell, in our DFT code (144 atoms): 34 s on one H200.", "r²SCAN in our DFT code: both charges' relaxations, the points of both curves, and the searches for lower electronic states (144 atoms): 1,430 s on 32 vCPUs (AMD EPYC 9755).", "r²SCAN relaxation of the perfect supercell, and band edges in the primitive cell, in our DFT code (144 atoms): 17 s on 32 vCPUs (AMD EPYC)."]}